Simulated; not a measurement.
{"formula": "BaAg3Cd2", "space_group": "P6/mmm", "property": "relaxed structure and formation energy", "method": {"name": "r²SCAN", "program": "dft", "known_error": "On alloys and other crystals with few anions or none in our tests, it missed measured formation enthalpies by 0.05 eV per atom and volumes by 1.5% on average. Its competing phases and elements may have used any of our builds. Put on one zero, their energies agreed within 0.13 meV per atom in nine of ten, but about one magnetic run in fifty ended in another state."}, "notes": ["A learned potential took the relaxation's first steps, and DFT finished it. No distortion of lower symmetry was looked for, except any that an order of spins or orbitals brings, so the crystal may be unstable against one.", "The hull is built from a list of measured and predicted phases of these elements, in the same method. Most of those were relaxed by a learned potential and then loosely by DFT, which in a few left the potential's cell as it was.", "In our tests the cohesive energies of 22 transition metals missed by 0.4 eV per atom on average, and a compound carries its elements' errors in proportion.", "The states at the Fermi level are averaged over about 0.1 eV.", "The formation energy is relative to bcc Ba, fcc Ag and hcp Cd.", "Our list of phases has no other structure of this formula, so none was compared."], "values": {"formation_energy_eV_per_atom": -0.222, "energy_above_hull_meV_per_atom": 5, "cohesive_energy_eV_per_atom": 2.35, "band_gap_eV": 0.0, "states_at_fermi_level_per_eV_per_atom": 0.39, "unenhanced_sommerfeld_coefficient_mJ_per_K2_per_mol_of_atoms": 0.91, "density_g_per_cm3": 7.87, "volume_Å3_per_atom": 24.11, "magnetic_order": "none", "dimensions_of_bonding": 3, "is_polar": false, "nearest_neighbours_Å": {"Ag–Cd": 2.89, "Ba–Cd": 3.48}, "neighbours": {"Ba": "6 Cd at 3.48 Å and 12 Ag at 3.79 Å", "Ag": "4 Cd at 2.89 Å, 4 Ag at 3.01 Å and 4 Ba at 3.79 Å [icosahedron]", "Cd": "6 Ag at 2.89 Å, 3 Cd at 3.48 Å and 3 Ba at 3.48 Å"}, "lowest_mixture_of_other_formulas": [{"formula": "Ba2Ag5Cd5", "space_group": "Pmmm", "share_of_atoms": 0.714, "formation_energy_eV_per_atom": -0.241, "structure_is_from": "Alexandria"}, {"formula": "BaAg5Cd", "space_group": "Pnma", "share_of_atoms": 0.25, "formation_energy_eV_per_atom": -0.178, "structure_is_from": "Alexandria"}, {"formula": "BaAg2", "space_group": "P6/mmm", "share_of_atoms": 0.036, "formation_energy_eV_per_atom": -0.291, "structure_is_from": "the Materials Project"}], "energy_above_that_mixture_meV_per_atom": 5}, "structure": {"cell": {"a": 6.019, "c": 4.61}, "sites": [["Ba", "1a", 0, 0, 0], ["Ag", "3g", 0.5, 0, 0.5], ["Cd", "2c", "1/3", "2/3", 0]], "relaxed_in": "r²SCAN", "before_relaxation": {"source": "a calculated one from the Alexandria database", "space_group": "P6/mmm", "cell": {"a": 6.05, "c": 4.706}, "sites": [["Ba", "1a", 0, 0, 0], ["Ag", "3g", 0.5, 0, 0.5], ["Cd", "2c", "1/3", "2/3", 0]]}}, "notes_on_the_results": {"notes": ["The BaAg₂ in the mixture lies 7 meV per atom below a measured form, which is in space group Imma (COD 2009180).", "The relaxed crystal is itself among the listed phases, one from Alexandria.", "No lower state came from starting with parallel spins."]}, "run_times": {"relaxation_and_ground_state": ["The learned potential PET-MAD, first guess at the structure, which DFT may not use (6 atoms): 12 s on 4 vCPUs (AMD EPYC).", "r²SCAN single point, 5 runs (6 atoms): from 5 s (80 k-points, spin-polarised) to 21 s (288 k-points, light settings) on 4 vCPUs, summing to 63 s.", "r²SCAN relaxation (6 atoms, 288 k-points, 6 steps): 16 s on 4 vCPUs (Intel Xeon 6975P-C).", "r²SCAN single point with band energies (6 atoms, 441 k-points, bands at 148 k-points): 21 s on 4 vCPUs (Intel Xeon Platinum 8124M).", "Together these used 7.5 vCPU-minutes."]}}